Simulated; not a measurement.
{"formula": "Ti2ZnN", "space_group": "P6_3/mmc", "property": "vacancy", "of": {"defect": "Zn vacancy", "charge": 0}, "method": {"name": "r²SCAN supercell, relaxed in a fixed cell", "program": "dft", "known_error": "In 25 pure metals the vacancy's energy was 0.3 eV from the measured one on average and up to 1.1 eV off; no alloy or metallic compound was checked, and of magnetic compounds only two oxides, whose O vacancies were 0.3 and 0.9 eV too high."}, "notes": ["It is in a supercell of 96 atoms that repeats every 10.4 Å.", "In the compound the chemical potential of Zn is at most its element's, and wherever it is lower, the vacancy costs less by as much."], "structure": {"cell": {"a": 3.005, "c": 13.303}, "sites": [["Ti", "4f", "1/3", "2/3", 0.5845], ["Zn", "2c", "1/3", "2/3", 0.25], ["N", "2a", 0, 0, 0]], "relaxed_in": "r²SCAN", "starting_structure": "a calculated one from the Open Quantum Materials Database"}, "values": {"formation_energy_with_its_atom_put_in_its_element_eV": 2.31, "the_same_with_no_atom_moved_eV": 2.41, "element_as": "hcp Zn (space group P6_3/mmc)", "change_of_net_moment_muB": 0.0}, "ground_state": {"method": "r²SCAN", "program": "dft", "energy_above_hull_meV_per_atom": 39, "magnetic_order": "none"}, "notes_on_the_results": {"notes": ["Relaxing moves the nearest atoms: 6 Ti by 0.02 Å inwards on average; 6 Zn by 0.13 Å outwards on average.", "A learned potential (PET-OMat) gave DFT its first guess, and found no other low minimum by pushing the atoms around this vacancy.", "The remaining notes are on the crystal's structure and ground state.", "The crystal lies 39 meV per atom above another structure of this formula, one from the Materials Project in space group Cmcm."]}, "run_times": {"this_property": ["The learned potential PET-OMat, relaxations of a supercell with a vacancy (95 atoms, 1 defect position): 75 s on 16 vCPUs (AMD EPYC).", "r²SCAN relaxation in a fixed cell, 4 runs (18 k-points): from 62 s (96 atoms, 4 steps) to 2.6 min (95 atoms, spin-polarised, 3 steps) on 16 vCPUs (AMD EPYC), summing to 7.2 min.", "r²SCAN single point, 5 runs (95 atoms, 18 k-points, spin-polarised): 2.0 to 3.6 min each on 16 vCPUs (AMD EPYC), summing to 13 min.", "r²SCAN single point, 2 runs (8 atoms): 8 s (216 k-points) and 17 s (2,160 k-points) on 4 vCPUs (AMD EPYC).", "r²SCAN single point (95 atoms, 180 k-points, spin-polarised): 5.7 min on 32 vCPUs (AMD EPYC).", "Together these used 8.7 vCPU-hours.", "Its runs, timed or not, include those on the perfect crystal, but not any shared ones behind its element's energy."]}}